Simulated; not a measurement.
{"series": "S on P in BP", "what_changes": "the dopant's concentration, and with it the shape of its ordered array", "about": "These values are gathered from the members' own records, and the series may have further members that aren't given here. A pair of members is compared in the methods that have both. The methods disagree on it if two put it in opposite orders, each by more than any stated margin, and it's otherwise too close to tell if one is within that margin. Signs are counted likewise. A percentage is null where the mean size is within the margin. Agreement between methods doesn't show that they're right.", "quantities": [{"quantity": "free electrons for each dopant, with holes negative", "methods_and_checks": ["Plane-wave PAW calculations in VASP 6.6.1 (our patched build) of ordered supercells with the undoped lattice, on r²SCAN's structures (with rVV10 in a layered host), with no spin–orbit coupling. Our own script unfolds their bands onto the host's."], "members": [{"member": "1.56% of the P sites (6.7×10²⁰ cm⁻³)", "HSE06": 1.0, "r²SCAN": 1.0, "TASK": 1.0, "LAK": 1.0}, {"member": "3.12% of the P sites (1.3×10²¹ cm⁻³)", "HSE06": 1.0, "r²SCAN": 1.0, "TASK": 1.0, "LAK": 1.0}, {"member": "6.25% of the P sites (2.7×10²¹ cm⁻³)", "HSE06": 1.0, "r²SCAN": 1.0, "TASK": 1.0, "LAK": 1.0}], "agreement": {"margin": 0.15, "all methods": {"on_each_member's_sign": {"agree": 3, "disagree": 0}, "on_each_pair's_order": {"agree": 0, "disagree": 0, "too_close_to_tell": 3}}, "r²SCAN against HSE06": {"on_each_member's_sign": {"agree": 3, "disagree": 0}, "on_each_pair's_order": {"agree": 0, "disagree": 0, "too_close_to_tell": 3}, "mean_difference": 0.0, "mean_absolute_difference_as_percent_of_the_mean_size": 0.0, "mean_absolute_difference_in_changes_between_members_as_percent_of_their_mean_size": null}, "TASK against HSE06": {"on_each_member's_sign": {"agree": 3, "disagree": 0}, "on_each_pair's_order": {"agree": 0, "disagree": 0, "too_close_to_tell": 3}, "mean_difference": 0.0, "mean_absolute_difference_as_percent_of_the_mean_size": 0.0, "mean_absolute_difference_in_changes_between_members_as_percent_of_their_mean_size": null}, "LAK against HSE06": {"on_each_member's_sign": {"agree": 3, "disagree": 0}, "on_each_pair's_order": {"agree": 0, "disagree": 0, "too_close_to_tell": 3}, "mean_difference": 0.0, "mean_absolute_difference_as_percent_of_the_mean_size": 0.0, "mean_absolute_difference_in_changes_between_members_as_percent_of_their_mean_size": null}}}, {"quantity": "the change in the gap between the host's band edges, at the undoped lattice, in eV", "methods_and_checks": ["Plane-wave PAW calculations in VASP 6.6.1 (our patched build) of ordered supercells with the undoped lattice, on r²SCAN's structures (with rVV10 in a layered host), with no spin–orbit coupling. Our own script unfolds their bands onto the host's. None of these functionals has the carriers' dynamical screening, which narrows a real doped crystal's gap, and only the hybrid has part of their exchange. The gap's narrowing by carriers missed our check: for Si in β-Ga₂O₃ and Zn in GaAs, HSE06 gave only about 12% of that inferred from measurements, and the meta-GGAs about 5%. For 11 isovalent dopants in tetrahedral hosts and In₂O₃, HSE06's change of gap, with the lattice free, always had the measured sign, and a median error of 0.02 eV, or 18% (15 to 34% in the meta-GGAs). It missed our check on the differences between one host's dopants. The array's shape matters. For 147 dopants in two shapes of cell, scaled to one concentration, r²SCAN's change of gap differed by a median of 0.012 eV (28% of it), and for one in ten by over 0.04 eV, or more than its own size. The edges are the host's own, at Γ and at 0.82 of the way from Γ to X, and each is the mean of any states that the dopant splits, at one k-point of the cell. Its own states, a split-off one or another valley may lie further into the gap."], "members": [{"member": "1.56% of the P sites (6.7×10²⁰ cm⁻³)", "HSE06": -0.034, "r²SCAN": -0.019, "TASK": -0.019, "LAK": -0.024}, {"member": "3.12% of the P sites (1.3×10²¹ cm⁻³)", "HSE06": -0.026, "r²SCAN": -0.008, "TASK": -0.008, "LAK": -0.014}, {"member": "6.25% of the P sites (2.7×10²¹ cm⁻³)", "HSE06": -0.033, "r²SCAN": 0.012, "TASK": 0.013, "LAK": 0.005}], "agreement": {"margin": 0.01, "all methods": {"on_each_member's_sign": {"agree": 1, "disagree": 1, "too_close_to_tell": 1}, "on_each_pair's_order": {"agree": 0, "disagree": 0, "too_close_to_tell": 3}}, "r²SCAN against HSE06": {"on_each_member's_sign": {"agree": 1, "disagree": 1, "too_close_to_tell": 1}, "on_each_pair's_order": {"agree": 0, "disagree": 0, "too_close_to_tell": 3}, "mean_difference": 0.026, "mean_absolute_difference_as_percent_of_the_mean_size": 83.9, "mean_absolute_difference_in_changes_between_members_as_percent_of_their_mean_size": null}, "TASK against HSE06": {"on_each_member's_sign": {"agree": 1, "disagree": 1, "too_close_to_tell": 1}, "on_each_pair's_order": {"agree": 0, "disagree": 0, "too_close_to_tell": 3}, "mean_difference": 0.0263, "mean_absolute_difference_as_percent_of_the_mean_size": 84.9, "mean_absolute_difference_in_changes_between_members_as_percent_of_their_mean_size": null}, "LAK against HSE06": {"on_each_member's_sign": {"agree": 2, "disagree": 0, "too_close_to_tell": 1}, "on_each_pair's_order": {"agree": 0, "disagree": 0, "too_close_to_tell": 3}, "mean_difference": 0.02, "mean_absolute_difference_as_percent_of_the_mean_size": 64.5, "mean_absolute_difference_in_changes_between_members_as_percent_of_their_mean_size": null}}}, {"quantity": "the change in the gap once the lattice is free, in eV", "methods_and_checks": ["Plane-wave PAW calculations in VASP 6.6.1 (our patched build) of ordered supercells with the undoped lattice, on r²SCAN's structures (with rVV10 in a layered host), with no spin–orbit coupling. Our own script unfolds their bands onto the host's. None of these functionals has the carriers' dynamical screening, which narrows a real doped crystal's gap, and only the hybrid has part of their exchange. The gap's narrowing by carriers missed our check: for Si in β-Ga₂O₃ and Zn in GaAs, HSE06 gave only about 12% of that inferred from measurements, and the meta-GGAs about 5%. For 11 isovalent dopants in tetrahedral hosts and In₂O₃, HSE06's change of gap, with the lattice free, always had the measured sign, and a median error of 0.02 eV, or 18% (15 to 34% in the meta-GGAs). It missed our check on the differences between one host's dopants. The array's shape matters. For 147 dopants in two shapes of cell, scaled to one concentration, r²SCAN's change of gap differed by a median of 0.012 eV (28% of it), and for one in ten by over 0.04 eV, or more than its own size. The edges are the host's own, at Γ and at 0.82 of the way from Γ to X, and each is the mean of any states that the dopant splits, at one k-point of the cell. Its own states, a split-off one or another valley may lie further into the gap. To that is added the undoped host's change of gap, in r²SCAN, under the strain that would free the doped cell."], "members": [{"member": "1.56% of the P sites (6.7×10²⁰ cm⁻³)", "HSE06": -0.034, "r²SCAN": -0.02, "TASK": -0.02, "LAK": -0.024}, {"member": "3.12% of the P sites (1.3×10²¹ cm⁻³)", "HSE06": -0.027, "r²SCAN": -0.01, "TASK": -0.009, "LAK": -0.015}, {"member": "6.25% of the P sites (2.7×10²¹ cm⁻³)", "HSE06": -0.035, "r²SCAN": 0.01, "TASK": 0.011, "LAK": 0.003}], "agreement": {"margin": 0.01, "all methods": {"on_each_member's_sign": {"agree": 1, "disagree": 1, "too_close_to_tell": 1}, "on_each_pair's_order": {"agree": 0, "disagree": 0, "too_close_to_tell": 3}}, "r²SCAN against HSE06": {"on_each_member's_sign": {"agree": 1, "disagree": 0, "too_close_to_tell": 2}, "on_each_pair's_order": {"agree": 0, "disagree": 0, "too_close_to_tell": 3}, "mean_difference": 0.0253, "mean_absolute_difference_as_percent_of_the_mean_size": 79.2, "mean_absolute_difference_in_changes_between_members_as_percent_of_their_mean_size": null}, "TASK against HSE06": {"on_each_member's_sign": {"agree": 1, "disagree": 1, "too_close_to_tell": 1}, "on_each_pair's_order": {"agree": 0, "disagree": 0, "too_close_to_tell": 3}, "mean_difference": 0.026, "mean_absolute_difference_as_percent_of_the_mean_size": 81.2, "mean_absolute_difference_in_changes_between_members_as_percent_of_their_mean_size": null}, "LAK against HSE06": {"on_each_member's_sign": {"agree": 2, "disagree": 0, "too_close_to_tell": 1}, "on_each_pair's_order": {"agree": 0, "disagree": 0, "too_close_to_tell": 3}, "mean_difference": 0.02, "mean_absolute_difference_as_percent_of_the_mean_size": 62.5, "mean_absolute_difference_in_changes_between_members_as_percent_of_their_mean_size": null}}}, {"quantity": "the Fermi level's depth into the conduction band, in eV", "methods_and_checks": ["Plane-wave PAW calculations in VASP 6.6.1 (our patched build) of ordered supercells with the undoped lattice, on r²SCAN's structures (with rVV10 in a layered host), with no spin–orbit coupling. Our own script unfolds their bands onto the host's. The rise of the absorption edge, or of the Fermi level over the valence edge, missed our check: for 10 donors in oxides and GaN, HSE06's was always above the measured one, by a median of 0.24 eV, or 82%, and the meta-GGAs' by 0.23 to 0.29 eV. It had the right order in 39 of the 41 pairs of one lab's samples that differ by over 0.05 eV. Between two shapes of cell, for 120 donors and acceptors in r²SCAN, the dopant's effect on the Fermi level differed by a median of 0.006 eV (2% of its depth), and for one in ten by over 0.04 eV (9%). Its effect on the mass differed by under 4% of the mass for nine in ten."], "members": [{"member": "1.56% of the P sites (6.7×10²⁰ cm⁻³)", "HSE06": 0.194, "r²SCAN": 0.187, "TASK": 0.194, "LAK": 0.181}, {"member": "3.12% of the P sites (1.3×10²¹ cm⁻³)", "HSE06": 0.294, "r²SCAN": 0.29, "TASK": 0.304, "LAK": 0.28}, {"member": "6.25% of the P sites (2.7×10²¹ cm⁻³)", "HSE06": 0.463, "r²SCAN": 0.446, "TASK": 0.475, "LAK": 0.436}], "agreement": {"margin": 0.03, "all methods": {"on_each_member's_sign": {"agree": 3, "disagree": 0}, "on_each_pair's_order": {"agree": 3, "disagree": 0}}, "r²SCAN against HSE06": {"on_each_member's_sign": {"agree": 3, "disagree": 0}, "on_each_pair's_order": {"agree": 3, "disagree": 0}, "mean_difference": -0.00933, "mean_absolute_difference_as_percent_of_the_mean_size": 2.9, "mean_absolute_difference_in_changes_between_members_as_percent_of_their_mean_size": 4.8}, "TASK against HSE06": {"on_each_member's_sign": {"agree": 3, "disagree": 0}, "on_each_pair's_order": {"agree": 3, "disagree": 0}, "mean_difference": 0.00733, "mean_absolute_difference_as_percent_of_the_mean_size": 2.3, "mean_absolute_difference_in_changes_between_members_as_percent_of_their_mean_size": 4.5}, "LAK against HSE06": {"on_each_member's_sign": {"agree": 3, "disagree": 0}, "on_each_pair's_order": {"agree": 3, "disagree": 0}, "mean_difference": -0.018, "mean_absolute_difference_as_percent_of_the_mean_size": 5.7, "mean_absolute_difference_in_changes_between_members_as_percent_of_their_mean_size": 5.2}}}, {"quantity": "the electrons' optical mass, in free electron masses", "methods_and_checks": ["Plane-wave PAW calculations in VASP 6.6.1 (our patched build) of ordered supercells with the undoped lattice, on r²SCAN's structures (with rVV10 in a layered host), with no spin–orbit coupling. Our own script unfolds their bands onto the host's. The masses missed our check against measured plasma energies: for 10 pairs of host and dopant, HSE06's median error was 32%, and the meta-GGAs' 19 to 34%. In HSE06, Mo in In₂O₃ got no mass, and counts as a miss. P in Ge was within 1%, Sn in In₂O₃ about 10% too light, C in GaAs 45% too heavy, and Nb in SrTiO₃ 65% too light. Two labs' masses for Al in ZnO themselves differ by a factor of 1.8. Between two shapes of cell, for 120 donors and acceptors in r²SCAN, the dopant's effect on the Fermi level differed by a median of 0.006 eV (2% of its depth), and for one in ten by over 0.04 eV (9%). Its effect on the mass differed by under 4% of the mass for nine in ten."], "members": [{"member": "1.56% of the P sites (6.7×10²⁰ cm⁻³)", "HSE06": 0.376, "r²SCAN": 0.384, "TASK": 0.358, "LAK": 0.387}, {"member": "3.12% of the P sites (1.3×10²¹ cm⁻³)", "HSE06": 0.426, "r²SCAN": 0.432, "TASK": 0.401, "LAK": 0.438}, {"member": "6.25% of the P sites (2.7×10²¹ cm⁻³)", "HSE06": 0.435, "r²SCAN": 0.453, "TASK": 0.426, "LAK": 0.463}], "agreement": {"margin": 0.03, "all methods": {"on_each_member's_sign": {"agree": 3, "disagree": 0}, "on_each_pair's_order": {"agree": 2, "disagree": 0, "too_close_to_tell": 1}}, "r²SCAN against HSE06": {"on_each_member's_sign": {"agree": 3, "disagree": 0}, "on_each_pair's_order": {"agree": 2, "disagree": 0, "too_close_to_tell": 1}, "mean_difference": 0.0107, "mean_absolute_difference_as_percent_of_the_mean_size": 2.6, "mean_absolute_difference_in_changes_between_members_as_percent_of_their_mean_size": 20.3}, "TASK against HSE06": {"on_each_member's_sign": {"agree": 3, "disagree": 0}, "on_each_pair's_order": {"agree": 2, "disagree": 0, "too_close_to_tell": 1}, "mean_difference": -0.0173, "mean_absolute_difference_as_percent_of_the_mean_size": 4.2, "mean_absolute_difference_in_changes_between_members_as_percent_of_their_mean_size": 27.1}, "LAK against HSE06": {"on_each_member's_sign": {"agree": 3, "disagree": 0}, "on_each_pair's_order": {"agree": 2, "disagree": 0, "too_close_to_tell": 1}, "mean_difference": 0.017, "mean_absolute_difference_as_percent_of_the_mean_size": 4.1, "mean_absolute_difference_in_changes_between_members_as_percent_of_their_mean_size": 28.8}}}, {"quantity": "the electrons' optical mass over that of the undoped host's rigid bands with as many, less one, in %", "methods_and_checks": ["Plane-wave PAW calculations in VASP 6.6.1 (our patched build) of ordered supercells with the undoped lattice, on r²SCAN's structures (with rVV10 in a layered host), with no spin–orbit coupling. Our own script unfolds their bands onto the host's. Between two shapes of cell, for 120 donors and acceptors in r²SCAN, the dopant's effect on the Fermi level differed by a median of 0.006 eV (2% of its depth), and for one in ten by over 0.04 eV (9%). Its effect on the mass differed by under 4% of the mass for nine in ten."], "members": [{"member": "1.56% of the P sites (6.7×10²⁰ cm⁻³)", "HSE06": 2.0, "r²SCAN": 3.0, "TASK": 2.0, "LAK": 3.0}, {"member": "3.12% of the P sites (1.3×10²¹ cm⁻³)", "HSE06": 4.0, "r²SCAN": 5.0, "TASK": 4.0, "LAK": 6.0}, {"member": "6.25% of the P sites (2.7×10²¹ cm⁻³)", "HSE06": 1.0, "r²SCAN": 3.0, "TASK": 2.0, "LAK": 3.0}], "agreement": {"margin": 8.0, "all methods": {"on_each_member's_sign": {"agree": 0, "disagree": 0, "too_close_to_tell": 3}, "on_each_pair's_order": {"agree": 0, "disagree": 0, "too_close_to_tell": 3}}, "r²SCAN against HSE06": {"on_each_member's_sign": {"agree": 0, "disagree": 0, "too_close_to_tell": 3}, "on_each_pair's_order": {"agree": 0, "disagree": 0, "too_close_to_tell": 3}, "mean_difference": 1.33, "mean_absolute_difference_as_percent_of_the_mean_size": null, "mean_absolute_difference_in_changes_between_members_as_percent_of_their_mean_size": null}, "TASK against HSE06": {"on_each_member's_sign": {"agree": 0, "disagree": 0, "too_close_to_tell": 3}, "on_each_pair's_order": {"agree": 0, "disagree": 0, "too_close_to_tell": 3}, "mean_difference": 0.333, "mean_absolute_difference_as_percent_of_the_mean_size": null, "mean_absolute_difference_in_changes_between_members_as_percent_of_their_mean_size": null}, "LAK against HSE06": {"on_each_member's_sign": {"agree": 0, "disagree": 0, "too_close_to_tell": 3}, "on_each_pair's_order": {"agree": 0, "disagree": 0, "too_close_to_tell": 3}, "mean_difference": 1.67, "mean_absolute_difference_as_percent_of_the_mean_size": null, "mean_absolute_difference_in_changes_between_members_as_percent_of_their_mean_size": null}}}, {"quantity": "the lattice's mean linear strain over the dopants' density, in Å³", "methods_and_checks": ["r²SCAN in VASP 6.6.1 (our patched build): the stress of an ordered supercell, relaxed at the undoped lattice, over the host's stiffness. Against measured lattices, for 17 dopants in Si, Ge, diamond, GaAs, GaSb and two oxides, the median error in the strain over the dopants' density was 0.25 Å³, or 9%, with every sign right, which passed our check. In those oxides, Nb's in SrTiO₃ was 1% too large, and Sn's in In₂O₃ 37% too small. It has no layered host."], "members": [{"member": "1.56% of the P sites (6.7×10²⁰ cm⁻³)", "r²SCAN": -0.22}, {"member": "3.12% of the P sites (1.3×10²¹ cm⁻³)", "r²SCAN": -0.21}, {"member": "6.25% of the P sites (2.7×10²¹ cm⁻³)", "r²SCAN": -0.18}]}]}